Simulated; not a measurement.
{"formula": "YNiSi3", "space_group": "Cmmm", "property": "sound speeds, the Debye temperature, and rough estimates of the thermal conductivity", "method": {"name": "Christoffel's equation for sound, starting from the crystal as relaxed in r²SCAN+D4", "program": "dft", "run_in": "r²SCAN+D4", "by_quantity": ["Debye temperature, longitudinal speed of sound, transverse speed of sound: r²SCAN+D4, from the elastic constants"], "in_general": "The elastic constants, from strained cells in the ground state's own method, give the speeds and the Debye temperature. Cahill's model gives the conductivity of a glass, and Slack's formula a rough one for the crystal, with no scattering calculated and the anharmonicity guessed from Poisson's ratio. In our test on 51 measured crystals, with r²SCAN's elastic constants, Slack's was typically off by a factor of 2.6, either way. The ground state's own program gives the stresses. Our own scripts fit the elastic constants to them, and apply the published formulas."}, "caution": "Some of these results are doubtful; see the notes after them.", "values": {"longitudinal_sound_speed_of_a_polycrystal_in_km/s": 7.36, "shear_sound_speed_of_a_polycrystal_in_km/s": 4.47, "Debye_mean_of_the_sound_speeds_in_km/s": 4.93, "highest_sound_speed_in_any_direction_in_km/s": 8.25, "lowest_sound_speed_in_any_direction_in_km/s": 4.16, "acoustic_impedance_of_a_polycrystal_in_MRayl": 35.2, "Debye_temperature_from_the_elastic_constants_in_K": 581, "least_lattice_thermal_conductivity_at_300_K_by_Cahill's_model_in_W/(m_K)": 1.16, "lattice_thermal_conductivity_at_300_K_by_Slack's_formula_in_W/(m_K)": null}, "structure": {"cell": {"a": 3.91, "b": 20.887, "c": 3.941}, "sites": [["Y", "4i", 0, 0.1688, 0], ["Ni", "4j", 0, 0.3901, 0.5], ["Si", "4i", 0, 0.4438, 0], ["Si", "4j", 0, 0.0562, 0.5], ["Si", "4j", 0, 0.2824, 0.5]], "relaxed_in": "r²SCAN+D4", "starting_structure": "a calculated one from the Materials Project"}, "notes_on_the_results": {"notes": ["Sound, from the elastic constants by the DFT code's r²SCAN+D4: in a polycrystal 7.36 km/s lengthwise and 4.47 in shear, from a bulk modulus of 131 GPa, a shear modulus of 95.8 GPa and a density of 4.79 g/cm³. Its acoustic impedance is 35.2 MRayl.", "The three waves' speeds in km/s are 7.30, 4.67 and 4.16 along a; 8.25, 4.67 and 4.40 along b; 6.87, 4.40 and 4.16 along c. Over all directions they range from 4.16 to 8.25.", "Debye temperature: 581 K, from a mean speed of 4.93 km/s, which is over the single crystal's directions and weights the slowest waves most.", "Cahill's model gives 1.16 W/(m K) at 300 K for the conductivity that its lattice would have as a glass, which is roughly the least that it could have.", "In r²SCAN+D4 it is a metal, whose electrons carry and scatter heat, so Slack's estimate is left out.", "A strain moves atoms by up to 0.08 Å, so a constant may depend on the strain's size.", "A scan of these strained cells with the program dftd4 found no sharp step in D4."]}, "run_times": {"this_calculation": ["r²SCAN+D4 relaxation in a fixed cell for the elastic constants, 7 runs (10 atoms, 17×17×17 k-mesh): from 63 s (3 steps) to 8.2 min (7 steps) on 16 vCPUs, summing to 36 min.", "r²SCAN+D4 single point for the elastic constants (10 atoms, 17×17×17 k-mesh): 21 s on 16 vCPUs (AMD EPYC).", "dftd4, D4 dispersion coefficients under strain (10 atoms): 3 s on 4 vCPUs (Intel Xeon).", "Together these used 9.6 vCPU-hours."]}}